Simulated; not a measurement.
{"formula": "YRh2Ga", "space_group": "P4/mmm", "property": "orbital make-up of the electronic states", "method": {"name": "r²SCAN, with Löwdin's projections of the states", "program": "our DFT code", "known_error": "In our tests on 61 crystals, our DFT code and VASP agreed within 0.05 eV on a centre and 1 point on a share nine times in ten, but another choice of orbitals often changes a share by 10 to 60% of itself, and typically moves a centre by 0.1 eV, or by 0.3 for an early metal's d and 0.7 for a metal's p."}, "notes": ["Our DFT code projects the states on free atoms' orbitals, made orthogonal by Löwdin's method, and our own script averages over energy, so counts and shares are approximate.", "A shell's centre is the mean energy of the middle 80% of its filled states, over all its element's atoms, and its marks are the means around their 10% and 90% points. Its count includes its share of the bonds, so a formally empty shell has one too.", "Energies are from the Fermi level, and states are counted down to −12 eV, or −17 for Y 4d, Ga 4s and Ga 4p. A shell may have gaps between its marks, so its centre is a mean and needn't be a level. Weight in a distant band can pull a mark far out, and the centre too.", "Densities of states are of both spins, and are converged to about 5%, except beside narrow peaks and in dips. Those at the Fermi level are averaged over about 0.1 eV, so beside a steep edge they take in its tail.", "The rest of the states lies in shells that aren't named, such as most elements' outer s, or in no orbital, as between the atoms. Most metals' empty p shells aren't projected on, so their neighbours' counts and shares take in part of that weight.", "The d shell of Y is wide enough to take in part of the neighbours' states, so its weight in the filled states and at the Fermi level can be too high."], "structure": {"cell": {"a": 4.332, "c": 3.5}, "sites": [["Y", "1a", 0, 0, 0], ["Rh", "2e", 0, 0.5, 0.5], ["Ga", "1c", 0.5, 0.5, 0]], "relaxed_in": "r²SCAN", "starting_structure": "a calculated one from the Open Quantum Materials Database"}, "values": {"filled_shells": {"Y 4d": {"electrons_per_atom": 2.1, "centre_eV": -3.21, "lower_mark_eV": -5.8, "upper_mark_eV": -1.2}, "Rh 4d": {"electrons_per_atom": 8.4, "centre_eV": -2.57, "lower_mark_eV": -4.0, "upper_mark_eV": -1.3}, "Ga 4s": {"electrons_per_atom": 1.1, "centre_eV": -7.25, "lower_mark_eV": -8.2, "upper_mark_eV": -4.2}, "Ga 4p": {"electrons_per_atom": 2.1, "centre_eV": -3.19, "lower_mark_eV": -5.1, "upper_mark_eV": -0.8}}, "states_at_the_fermi_level_per_eV_per_atom": 0.18, "mean_states_per_eV_per_atom_in_ranges_from_the_fermi_level": {"−1.5 to 0 eV": 0.6, "−0.3 to 0 eV": 0.19, "0 to 0.3 eV": 0.19, "0 to 1.5 eV": 0.44}, "shares_at_the_fermi_level_percent": {"Rh 4d": 43, "Ga 4p": 27, "Y 4d": 10, "Ga 4s": 9, "the rest": 11}, "states_at_the_fermi_level_per_eV_per_atom_of_its_element": {"Y 4d": 0.07, "Rh 4d": 0.15, "Ga 4s": 0.067, "Ga 4p": 0.19}}, "ground_state": {"method": "r²SCAN", "program": "our DFT code", "energy_above_hull_meV_per_atom": 64, "magnetic_order": "none"}, "notes_on_the_results": {"notes": ["Within 1.5 eV of the Fermi level the density of states, per eV and atom and averaged over about 0.1 eV, is highest (1.47) at the lower end of that range. Within 1.5 eV of the Fermi level it is lowest (0.18) at +0.05 eV.", "The remaining notes are on the crystal's structure and ground state.", "The crystal lies 64 meV per atom above another structure of this formula, one from Alexandria in space group R-3m."]}, "run_times": {"this_property": ["Our DFT code, r²SCAN single point with density of states (4 atoms, 640 k-points, 4,275-point k-mesh for the density of states): 38 s on 4 vCPUs (Intel Xeon)."]}}